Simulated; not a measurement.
{"formula": "CaSn2S3", "space_group": "I4/mmm", "property": "effective masses", "method": {"name": "r²SCAN without spin–orbit coupling or phonons, as the bare bands' conductivity masses, averaged over each edge's carriers at 300 K", "program": "The DFT code and BoltzTraP2 26.3.1", "known_error": "In our tests against HSE06 with spin–orbit coupling, r²SCAN's mean masses were 8% off for the electrons of 12 semiconductors and 13% off for the holes of nine, which were mostly too light."}, "notes": ["A carrier's mass is the harmonic mean over directions.", "The distance to the next band is the least at one k-point, among the states within 0.1 eV of the edge.", "Spin–orbit coupling on its heavy atoms can change the masses markedly.", "Coordinates of k are in the reciprocal axes of the conventional cell."], "caution": "The crystal's structure or ground state is in some doubt; see the notes after the results.", "structure": {"cell": {"a": 4.086, "c": 17.423}, "sites": [["Ca", "2a", 0, 0, 0], ["Sn", "4e", 0, 0, 0.3358], ["S", "2b", 0, 0, 0.5], ["S", "4e", 0, 0, 0.1625]], "relaxed_in": "r²SCAN", "starting_structure": "a calculated one from the Alexandria database"}, "values": {"electron_mass_mₑ": 0.23, "electron_masses_by_direction_mₑ": {"in the ab plane": 0.16, "along c": 2.1}, "electron_density_of_states_mass_mₑ": 1.1, "effective_density_of_conduction_states_at_300_K_per_cm3": 3e+19, "conduction_bottom_at": "near k = (0.48, 0, 0.71)", "distance_to_the_next_conduction_band_eV": 0.26, "hole_mass_mₑ": 0.11, "hole_masses_by_direction_mₑ": {"in the ab plane": 0.079, "along c": 0.94}, "hole_density_of_states_mass_mₑ": 0.4, "effective_density_of_valence_states_at_300_K_per_cm3": 6.4e+18, "valence_top_at": "near k = (0.51, 0, 0)", "distance_to_the_next_valence_band_eV": 0.25}, "ground_state": {"method": "r²SCAN", "program": "dft", "energy_above_hull_meV_per_atom": 75, "magnetic_order": "none"}, "notes_on_the_results": {"notes": ["The remaining notes are on the crystal's structure and ground state.", "In r²SCAN, a gap as narrow as this crystal's is often half the real one, or less."]}, "run_times": {"this_property": ["r²SCAN single point with band energies, 5 runs (6 atoms, 144 k-points): from 5 s (bands at 2 k-points) to 11 s (bands at 238 k-points) on 4 vCPUs (AMD EPYC), summing to 39 s.", "r²SCAN single point with band energies, 2 runs (6 atoms, 144 k-points, bands at 320 k-points): 9 to 10 s each on 16 vCPUs (AMD EPYC).", "BoltzTraP2, band interpolation and Boltzmann transport (6 atoms, 4 bands, 608 irreducible k-points): 23 s on 4 vCPUs (AMD EPYC).", "Together these used 9.2 vCPU-minutes."]}}